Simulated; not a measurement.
{"formula": "CsPO2S", "space_group": "P2_1/c", "property": "effective masses", "method": {"name": "r²SCAN without spin–orbit coupling or phonons, as the bare bands' conductivity masses, averaged over each edge's carriers at 300 K", "program": "The DFT code and BoltzTraP2 26.3.1", "known_error": "We have no test on bands as narrow as its holes', whose masses depend strongly on the functional, and whose real carriers often hop as small polarons, while in our tests the electrons' masses of 12 semiconductors were 8% off HSE06's."}, "notes": ["A carrier's mass is the harmonic mean over directions.", "The distance to the next band is the least at one k-point, among the states within 0.1 eV of the edge.", "A density-of-states mass gives the effective density of states at 300 K, and can lie under the conductivity mass where a band isn't parabolic.", "Values are capped at 50 mₑ. A heavier mass is only rough, and the interpolation's noise can make it far too light.", "The remaining notes are on the crystal's structure and ground state.", "The gap in r²SCAN is typically 20 to 30% too narrow, by our tests."], "structure": {"cell": {"a": 13.327, "b": 8.395, "c": 13.011, "beta": 91.77}, "sites": [["Cs", "4e", 0.0296, 0.215, 0.1612], ["Cs", "4e", 0.256, 0.4962, 0.9038], ["Cs", "4e", 0.4225, 0.2073, 0.6834], ["P", "4e", 0.1487, 0.6957, 0.6213], ["P", "4e", 0.2364, 0.0485, 0.9838], ["P", "4e", 0.366, 0.666, 0.6089], ["O", "4e", 0.1336, 0.6049, 0.7178], ["O", "4e", 0.1498, 0.5719, 0.5247], ["O", "4e", 0.2375, 0.1966, 0.0468], ["O", "4e", 0.262, 0.734, 0.118], ["O", "4e", 0.3375, 0.5548, 0.5103], ["O", "4e", 0.3848, 0.5675, 0.7025], ["S", "4e", 0.0565, 0.6315, 0.0826], ["S", "4e", 0.218, 0.0612, 0.8343], ["S", "4e", 0.4681, 0.6804, 0.0668]], "relaxed_in": "r²SCAN", "starting_structure": "a measured one from the Crystallography Open Database"}, "values": {"electron_mass_mₑ": 0.46, "electron_masses_by_direction_mₑ": {"at 5° from the normal to the bc plane": 0.43, "along b": 0.45, "at 5° from c": 0.5}, "electron_density_of_states_mass_mₑ": 0.45, "effective_density_of_conduction_states_at_300_K_per_cm3": 7.6e+18, "conduction_bottom_at": "Γ", "distance_to_the_next_conduction_band_eV": 0.37, "hole_mass_mₑ": 45, "hole_masses_by_direction_mₑ": {"along b": 28, "at 4° from the normal to the ab plane": 40, "at 4° from a": "over 50"}, "hole_density_of_states_mass_mₑ": 16, "effective_density_of_valence_states_at_300_K_per_cm3": 1.6e+21, "valence_top_at": "Γ", "distance_to_the_next_valence_band_eV": 0.0}, "ground_state": {"method": "r²SCAN", "program": "dft", "energy_above_hull_meV_per_atom": 9, "magnetic_order": "none"}, "notes_on_the_results": {"notes": ["Holes, whose edge lies at Γ: 28.1 mₑ along b, 39.8 at 4° from the normal to the ab plane and 190 at 4° from a, with a harmonic mean of 45.4. Their density-of-states mass, with all bands and valleys, is 16.2 mₑ. Two bands meet at the edge, to within 5 meV."]}, "run_times": {"this_property": ["r²SCAN single point with band energies, 6 runs (60 atoms, 12 k-points): from 16 s (bands at 1 k-point) to 4.1 min (bands at 320 k-points) on 16 vCPUs (AMD EPYC), summing to 13 min.", "BoltzTraP2, band interpolation and Boltzmann transport (60 atoms, 22 bands, 251 irreducible k-points): 4 s on 4 vCPUs (AMD EPYC).", "Together these used 3.4 vCPU-hours."]}}